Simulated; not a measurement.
{"formula": "Pb4V2O4(Se2O5)(SeO3)4", "space_group": "Fdd2", "property": "the gap, split-off energies, and Rashba and valley splittings of an insulator", "method": {"name": "a study of the band edges with spin–orbit coupling, starting from the crystal as relaxed in r²SCAN", "program": "dft", "settings": {"functional": "r2SCAN"}, "run_in": "r²SCAN with spin–orbit coupling", "as_run": ["The DFT code calculated the crystal again in r²SCAN with spin–orbit coupling, self-consistently and with no atom moved."], "in_general": "The DFT code finds the band edges self-consistently with spin–orbit coupling, on the ground state's structure. A Rashba or other linear coefficient is half the slope at which the spins' branches part, from where time reversal joins them. In r²SCAN, split-off energies lie typically 5% under the measurements in Carrier and Wei (arXiv:cond-mat/0403409). One giant Rashba splitting matches Sakano's photoemission (arXiv:1205.3005). The gaps are too narrow. The DFT code gives the levels and spins. Our own scripts take their differences and slopes, and take the crystal field out of a split-off energy by Hopfield's model."}, "notes": ["The DFT code calculated the crystal again in r²SCAN with spin–orbit coupling, self-consistently and with no atom moved."], "values": {"band_gap_with_spin–orbit_coupling_in_r²SCAN_in_eV": 2.52, "split-off_energy_of_the_valence_edge_in_r²SCAN_in_eV": null, "spin_splitting_at_the_valence_edge_in_r²SCAN_in_meV": 0, "linear_coefficient_of_the_valence_edge's_spin_splitting_in_r²SCAN_in_eV_Å": 0.03, "share_of_Rashba's_pattern_in_the_valence_edge's_spins_in_r²SCAN_in_%": 0, "share_of_the_valence_edge's_spins_on_one_axis_in_r²SCAN_in_%": null, "overall_share_of_the_valence_edge's_spins_on_one_axis_in_r²SCAN_in_%": null, "split-off_energy_of_the_conduction_edge_in_r²SCAN_in_eV": null, "spin_splitting_at_the_conduction_edge_in_r²SCAN_in_meV": 6, "linear_coefficient_of_the_conduction_edge's_spin_splitting_in_r²SCAN_in_eV_Å": null, "share_of_Rashba's_pattern_in_the_conduction_edge's_spins_in_r²SCAN_in_%": null, "share_of_the_conduction_edge's_spins_on_one_axis_in_r²SCAN_in_%": null, "overall_share_of_the_conduction_edge's_spins_on_one_axis_in_r²SCAN_in_%": null, "valley_splitting_of_the_valence_edge_in_r²SCAN_in_meV": 0}, "structure": {"cell": {"a": 12.318, "b": 25.007, "c": 13.1}, "sites": [["Pb", "16b", 0.1047, 0.2106, 0], ["Pb", "16b", 0.1172, 0.1306, 0.7175], ["V", "16b", 0.11, 0.1324, 0.2564], ["Se", "16b", 0.0972, 0.0599, 0.9587], ["Se", "16b", 0.1075, 0.4495, 0.7252], ["Se", "16b", 0.1188, 0.0292, 0.5074], ["O", "8a", 0, 0, 0.4443], ["O", "16b", 0.0146, 0.4268, 0.5337], ["O", "16b", 0.0281, 0.404, 0.7908], ["O", "16b", 0.0458, 0.208, 0.5627], ["O", "16b", 0.046, 0.0582, 0.8387], ["O", "16b", 0.0598, 0.0564, 0.6112], ["O", "16b", 0.0636, 0.1671, 0.1602], ["O", "16b", 0.0692, 0.2251, 0.8038], ["O", "16b", 0.0723, 0.1563, 0.3949], ["O", "16b", 0.0737, 0.3296, 0.4644], ["O", "16b", 0.0858, 0.3698, 0.205]], "relaxed_in": "r²SCAN", "starting_structure": "a measured one from the Crystallography Open Database"}, "notes_on_the_results": {"notes": ["Band gap with the coupling: 2.52 eV, indirect, from Γ to a point near k = (0.67, 0, 0), against 2.55 eV without it. At the valence edge's k-point the direct gap is only 10 meV wider. Here k is in the reciprocal axes of the conventional cell.", "Without the coupling, neither edge is a threefold level that lies clear of the other bands, so no split-off energy is given.", "Spins at the valence edge: the band's two branches lie within 1 meV of each other. Near Γ they have no splitting that is linear in k, or one with a coefficient under 0.05 eV Å. The fit gives about 0.026, which is too small for this tool to resolve.", "Spins at the conduction edge: the band's two branches lie 5.8 meV apart. The edge lies 0.170 Å⁻¹ from the zone-boundary point k = (1, 0, 0), where time reversal makes them meet, and 19 meV lower than the band there. That is more than the splitting, so the edge has been moved by something else, and no linear coefficient describes it. Close to that point the band's branches part by 2αk, with α of 0.08 eV Å along [1 0 0], under 0.05 along [0 0 1], and next to nothing at right angles to both, which doesn't count as the edge's."]}, "run_times": {"this_calculation": ["r²SCAN+SOC single point with band energies (66 atoms, 9 k-points, with a search for the band edges over many further k-points): 6.8 min on 16 vCPUs (AMD EPYC)."]}}